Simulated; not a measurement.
{"formula": "LiV4O10", "space_group": "P1", "property": "band gap", "method": {"name": "HSE06, without phonons or spin–orbit coupling", "program": "dft", "known_error": "In our tests on seven magnetic oxides of Ti or V, HSE06's gap was 0.9 to 2.2 eV wider than the measured one."}, "notes": ["Whether the gap is direct is judged in the zone of the magnetic cell, which is twice as large as the crystal's primitive cell and folds its bands.", "HSE06 can hold up moments and open a false gap in a compound that is really a metal, as many with one d electron or a mixed valence are.", "The remaining notes are on the crystal's structure and ground state.", "r²SCAN+U can choose the wrong magnetic order, or give one to a crystal that really has none.", "A U can give moments to a compound with one d electron that really has none, as it does the metal SrVO₃, and VO₂, whose ions really pair."], "caution": "The crystal's structure or ground state is in some doubt; see the notes after the results.", "structure": {"cell": {"a": 5.608, "b": 6.65, "c": 7.168, "alpha": 78.68, "beta": 54.94, "gamma": 73.75}, "sites": [["Li", "1a", 0, 0, 0], ["V", "1a", 0.3613, 0.2449, 0.4671], ["V", "1a", 0.5949, 0.6916, 0.584], ["V", "1a", 0.717, 0.1366, 0.682], ["V", "1a", 1.2488, 0.7918, 0.3688], ["O", "1a", 0.254, 0.5166, 0.4247], ["O", "1a", 0.245, 0.7586, 0.7783], ["O", "1a", 0.3274, 0.1839, 0.7245], ["O", "1a", 0.6096, 0.7613, 0.3252], ["O", "1a", 0.7148, 0.1753, 0.2849], ["O", "1a", 0.711, 0.4306, 0.6027], ["O", "1a", 0.8172, 0.8434, 0.5878], ["O", "1a", 0.6883, 0.1089, 0.9194], ["O", "1a", 1.1552, 0.0853, 0.458], ["O", "1a", 1.2808, 0.8384, 0.1311]], "relaxed_in": "r²SCAN+U (U = 1 eV on V)", "starting_structure": "a calculated one from the Materials Project"}, "values": {"band_gap_eV": 2.07, "gap_type": "indirect", "least_direct_gap_eV": 2.19, "sizes_of_the_largest_moments_within_atomic_spheres_μB": {"V": 0.68}}, "ground_state": {"method": "r²SCAN+U", "program": "dft", "energy_above_hull_meV_per_atom": 50, "band_gap_eV": 0.83, "magnetic_order": "antiferromagnetic", "kind_of_order_is_decided_in_this_method": false}, "notes_on_the_results": {"notes": ["The remaining notes are on the crystal's structure and ground state.", "The crystal's relaxation moved far from the starting structure.", "The magnetic order is undecided, since the lowest states are too close to rank with confidence.", "The gap depends on the order: in r²SCAN+U and on the same k-points, another state, with a net moment of 1.0 μB per formula unit, has a gap that is 0.11 eV narrower."]}, "run_times": {"this_property": ["HSE06 single point with band energies (30 atoms, 24 k-points, bands at 4 k-points, spin-polarised): 2.6 min on 16 vCPUs (Intel Xeon)."]}}